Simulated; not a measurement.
{"formula": "Ta2O5", "space_group": "C2", "property": "phonon spectrum", "method": {"name": "harmonic phonons by finite displacements in r²SCAN", "program": "Our DFT code for the forces and phonopy 4.13 for the interpolation, with our own scripts for the force constants and sums", "known_error": "In our tests of r²SCAN, 11 of 136 crystals with a measured structure had an imaginary mode, and in 7 crystals whose lowest mode was at 20i to 73i cm⁻¹, VASP's lay within 9 cm⁻¹ of it."}, "notes": ["The force constants are from frozen waves at 14 distinct wavevectors, on a superlattice that is at least 11 Å across.", "The LO–TO splitting is from Born charges and ε∞ found by perturbation theory in our DFT code with r²SCAN.", "The optical frequencies at Γ are without the shift of the longitudinal modes.", "The zone's boundary is listed only where a wave doubles the cell.", "The dispersion's lines are in the reciprocal axes of the conventional cell, and run from Γ up to the wave that doubles the primitive cell. A point with * is interpolated, which is least sure for the lowest branches, and can make a real mode imaginary. At ζ = 0 the longitudinal modes have their shift for that direction. A mode with * that lies below the lowest calculated one may be the interpolation's own error.", "A negative frequency is an imaginary one.", "Wavevectors q are in the reciprocal axes of the conventional cell.", "The values leave out spin–orbit coupling.", "The remaining notes are on the crystal's structure and ground state.", "The gap in r²SCAN is typically 20 to 30% too narrow, by our tests."], "caution": "Some of these results are doubtful; see the notes after them.", "structure": {"cell": {"a": 6.028, "b": 5.129, "c": 5.768, "beta": 118.21}, "sites": [["Ta", "4c", 0.1906, 0, 0.7938], ["O", "2a", 0, 0.7608, 0], ["O", "4c", 0.0751, 0.3295, 0.8522], ["O", "4c", 0.1751, 0.9763, 0.4597]], "relaxed_in": "r²SCAN", "starting_structure": "a calculated one from the Materials Project"}, "values": {"has_imaginary_modes": true, "most_imaginary_frequency_cm-1": -147, "most_imaginary_at": "q = (1, 0, 0)", "highest_frequency_cm-1": 843, "optical_frequencies_at_gamma_cm-1": [-21, 118, 209, 230, 262, 290, 343, 405, 416, 468, 514, 542, 559, 580, 701, 726, 754, 779], "highest_longitudinal_frequency_at_gamma_cm-1": 831, "frequencies_at_zone_boundary_cm-1": {"q = (1, 0, 0)": [-147, -55, 80, 127, 162, 172, 213, 233, 268, 350, 401, 402, 496, 533, 544, 594, 635, 666, 730, 771, 822], "q = (1, 0, 1/2)": [-118, -98, 106, 120, 150, 169, 209, 217, 299, 373, 374, 448, 454, 528, 546, 574, 626, 656, 705, 770, 843], "q = (1/2, 1/2, 0)": [-89, 67, 89, 119, 140, 168, 218, 263, 292, 353, 396, 433, 458, 538, 556, 611, 626, 653, 728, 762, 827], "q = (0, 0, 1/2)": [4, 65, 81, 100, 192, 193, 207, 241, 309, 326, 423, 466, 467, 509, 548, 585, 679, 729, 733, 750, 831], "q = (1/2, 1/2, 1/2)": [47, 80, 112, 124, 149, 168, 234, 271, 286, 342, 376, 394, 482, 495, 584, 608, 617, 688, 725, 759, 824]}, "dispersion_cm-1": {"(ζ, 0, 0)": {"ζ = 0": [0, 0, 0, 51, 118, 228, 262, 262, 290, 353, 416, 468, 501, 542, 559, 575, 631, 702, 726, 754, 798], "ζ = 1/4*": [-72, 39, 63, 88, 113, 198, 247, 265, 280, 351, 421, 455, 488, 543, 572, 588, 632, 676, 734, 748, 811], "ζ = 1/2": [-135, 56, 87, 103, 131, 162, 219, 241, 294, 354, 418, 423, 478, 537, 575, 595, 640, 657, 738, 742, 827], "ζ = 3/4*": [-140, -69, 85, 131, 134, 166, 219, 227, 288, 350, 391, 426, 483, 546, 558, 580, 626, 671, 733, 761, 826], "ζ = 1": [-147, -55, 80, 127, 162, 172, 213, 233, 268, 350, 401, 402, 496, 533, 544, 594, 635, 666, 730, 771, 822]}, "(0, ζ, 0)": {"ζ = 0": [-21, 0, 0, 0, 118, 209, 230, 262, 296, 343, 405, 457, 503, 514, 557, 580, 587, 701, 743, 779, 813], "ζ = 1/4*": [-63, 44, 78, 78, 130, 188, 229, 260, 312, 333, 404, 451, 494, 517, 556, 577, 594, 690, 741, 783, 813], "ζ = 1/2": [-108, 71, 103, 125, 159, 164, 208, 252, 309, 343, 406, 431, 487, 524, 546, 572, 614, 676, 736, 783, 817], "ζ = 3/4*": [-151, 51, 116, 141, 152, 174, 197, 242, 280, 358, 405, 407, 491, 532, 543, 581, 630, 668, 731, 776, 821], "ζ = 5/6*": [-153, 34, 110, 125, 157, 171, 205, 238, 273, 355, 403, 403, 493, 533, 544, 588, 633, 667, 730, 773, 821], "ζ = 1": [-147, -55, 80, 127, 162, 172, 213, 233, 268, 350, 401, 402, 496, 533, 544, 594, 635, 666, 730, 771, 822]}, "(0, 0, ζ)": {"ζ = 0": [0, 0, 0, 65, 118, 210, 253, 262, 290, 344, 416, 468, 489, 540, 542, 559, 681, 725, 726, 754, 831], "ζ = 1/24*": [-2, 10, 19, 65, 118, 210, 251, 262, 290, 343, 416, 468, 489, 537, 546, 559, 681, 725, 726, 754, 831], "ζ = 1/8*": [18, 23, 57, 64, 117, 211, 241, 264, 293, 341, 417, 468, 486, 529, 554, 558, 681, 726, 727, 753, 831], "ζ = 1/4*": [26, 41, 67, 112, 112, 213, 221, 259, 300, 335, 420, 466, 480, 519, 552, 569, 680, 728, 730, 751, 831], "ζ = 3/8*": [15, 58, 76, 105, 159, 204, 215, 248, 306, 329, 422, 465, 472, 511, 549, 580, 679, 729, 732, 750, 831], "ζ = 1/2": [4, 65, 81, 100, 192, 193, 207, 241, 309, 326, 423, 466, 467, 509, 548, 585, 679, 729, 733, 750, 831]}}, "density_of_states": {"bin_width_cm-1": 50, "percent_of_modes": [2, 7, 9, 6, 8, 6, 3, 6, 6, 6, 5, 8, 5, 5, 5, 5, 5], "percent_imaginary": 4.6}, "mean_frequency_cm-1": null, "zero_point_energy_meV_per_atom": null, "vibrational_entropy_J_per_K_mol_atoms": null, "isochoric_heat_capacity_J_per_K_mol_atoms": null}, "ground_state": {"method": "r²SCAN", "program": "our DFT code", "energy_above_hull_meV_per_atom": 413, "magnetic_order": "none"}, "notes_on_the_results": {"notes": ["There are imaginary modes at 11 of the 14 wavevectors that were calculated. The lowest calculated mode is 147i cm⁻¹ at the zone-boundary point q = (1, 0, 0). It has 79% of its kinetic energy on O and 21% on Ta. O moves furthest. So the crystal would distort at 0 K, unless zero-point motion prevents it. Heat can make such a structure stable, which harmonic phonons can't show.", "The sums over the modes don't count as values, since they need every mode to be real. With every imaginary mode, which is 4.6% of all, taken as a real one of the same size, the sums over the zone give a mean frequency of 399 cm⁻¹, a zero-point energy of 74.2 meV per atom, and at 298 K an entropy of 19.5 and a heat capacity of 17.9 J/(K·mol of atoms).", "The remaining notes are on the crystal's structure and ground state.", "The crystal lies 413 meV per atom above another structure of this formula, one built by analogy with a form of Nb₂O₅, in space group C2/c."]}, "run_times": {"this_property": ["Our DFT code, r²SCAN single point, 98 runs: from 10 s (7 atoms, 256 k-points) to 27 s (14 atoms, 128 k-points) on 4 vCPUs (AMD EPYC), summing to 34 min.", "Our DFT code, r²SCAN single point, 128 runs (28 atoms, 64 k-points): 14 to 35 s each on 16 vCPUs, summing to 41 min.", "Our DFT code, r²SCAN DFPT permittivity and Born charges with their ground state (7 atoms, 128 k-points, further k-points of its own for the field's response): 6 s on 16 vCPUs (AMD EPYC).", "phonopy, phonon spectrum and thermal properties from given force constants (7 atoms): 4 s on 4 vCPUs (Intel Xeon).", "phonopy, phonon density of states from given force constants (7 atoms): 3 s on 4 vCPUs (Intel Xeon).", "phonopy, phonon dispersion from given force constants (7 atoms): 2 s on 4 vCPUs (Intel Xeon).", "Together these used 13 vCPU-hours."]}}